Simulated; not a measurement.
{"subject": "Diffusion of one Ru adatom on Ru(0001) with Au in a quarter of its top layer", "series": ["Adatoms on Ru(0001) with Au in a quarter of its top layer, in which the adatom changes", "Ru adatoms on Ru(0001), with a solute in a quarter of its top layer, in which the solute changes"], "substrate": "The cell has Au₄Ru₆₀ and one adatom, in 10.79 × 10.79 Å at 60°, and is 21.9 Å high. It was cut from the hcp crystal (a = 2.697 Å in r²SCAN+rVV10, and r²SCAN+rVV10's c/a of 1.577), with close-packed rows along x, and its lowest 32 atoms are held. The added element's arrangement is a chosen model, p(2×2), and wasn't compared with others, such as mixed, clustered or misfitted ones. The clean slab was relaxed in each semilocal method, also from one random shake, which found nothing lower by over 0.02 eV. No other reconstruction was tried, whatever the real face does.", "method": {"r²SCAN+rVV10": "Plane-wave PAW in the DFT code, with a cutoff of 450 eV (the middle of a smooth one), 3 × 3 k-points centred on Γ, Gaussian smearing of 0.15 eV extrapolated to zero, and a dipole correction. Spin is collinear, with a free moment. Each site and saddle is converged to 0.03 eV/Å on DFT's own forces, and each saddle's DFT curvature along its path is negative or nearly zero, unless a doubt says otherwise. Forces had an SCF tolerance of 1e-6 eV an atom, which is looser than the default. Each energy had the default, and the program's search for lower electronic states. In a magnetic slab that search keeps the order of the slab's moments.", "PBEsol": "Converged in the same way at its own lattice constant (-0.2%), with a cutoff of 420 eV. Its points began at r²SCAN+rVV10's, and it had no search of its own for other sites or paths.", "RPBE": "Converged in the same way at its own lattice constant (+1.4%), with a cutoff of 420 eV. Its points began at r²SCAN+rVV10's, and it had no search of its own for other sites or paths.", "search": "The learned potential PET-MAD-S v1.6.0 and then PET-OMAD-S v1.0.0, corrected to this case's 20 r²SCAN+rVV10 points, proposed the structures. From 9 unlike places it found 2 sites and traced 1 path between sites, and 1 exchange with one surface atom, of which DFT followed the lowest if it came within about 0.6 eV of the hops. Every energy here is DFT's, but which sites a saddle joins, and the stability of each point in other directions, rest on that corrected potential. An exchange that DFT didn't follow can still end far below the adatom's lowest site.", "left_out": "The energies have no zero-point or thermal part, and no spin–orbit coupling. The cell is neutral, and the surface has no defects but those named."}, "known_errors": ["No measurement on a strained, capped, alloyed or partly covered metal was compared. Against 87 measured barriers on flat faces, mostly of metals, r²SCAN+rVV10's median error is 26% (0.08 eV), more often too high than too low, which misses our mark of 20%. Between cases that share an adatom or a substrate and differ by over 0.1 eV, it has the right order in 169 of 186 pairs, with a mean error of 47% of the mean difference. The measurements have errors too, and those of different laboratories sometimes differ severalfold. On the 67 that all three have, the median errors are 25% in r²SCAN+rVV10, 26% in PBEsol and 19% in RPBE.", "Against 26 measured adsorption energies of metal atoms, nearly all on metals, r²SCAN+rVV10's median error is 26% (0.53 eV; always guessing the measured median gives 15%), and it binds too strongly in 21. That misses our mark of 10%.", "A harder search from other starts, begun on another potential, was made for 24 random cases of this sort. It changed none of 31 barriers by over 0.03 eV, and 2 more had a value in only one of the searches. Rearranged structures are only met by chance, and it met one over 0.1 eV below the usual search's lowest in 1 of those cases. In one its lowest site was 1.6 eV (20%) higher.", "In 15 random cases on flat metals, two more layers with a finer k-mesh and more vacuum changed barriers by a mean of 0.01 eV (2% of their mean size) and at most 0.03 eV, and adsorption energies by a mean of 0.04 eV (1% or less of their mean size) and at most 0.14 eV. In 1 case the larger cell gave no barrier. In one more the two cells' lowest sites were unlike structures, 2.8 eV apart.", "In 11 random cases on flat metals, a wider cell changed barriers by a mean of 0.01 eV (3% of their mean size) and at most 0.07 eV, and adsorption energies by a mean of 0.04 eV (1% of their mean size) and at most 0.11 eV. In one more the two cells' lowest sites were unlike structures, 1.1 eV apart."], "meanings": "An adsorption energy is from the clean slab and the free atom, and is negative where the atom binds. A barrier for hopping is the highest saddle on the lowest route that was found from the adatom's lowest site to a copy of it, less that site's energy. A structure counts as rearranged, and not as a site, if an atom of the slab has left its place, or if the adatom lies over 2 Å below where it would touch the slab from above (by covalent radii).", "doubts": ["Some of these results are doubtful; see the notes after them."], "energies_eV": {"barrier for hopping, in the easiest direction": {"r²SCAN+rVV10": 1.392, "PBEsol": 1.675, "RPBE": 1.521}, "adsorption energy": {"r²SCAN+rVV10": -5.42, "PBEsol": -6.415, "RPBE": -4.936}}, "agreement_between_methods": ["The barrier for hopping spans 0.283 eV among these 3 methods, or 19% of their mean size.", "The adsorption energy spans 1.479 eV among these 3 methods, or 26% of their mean size.", "They agree on the sign of each energy that more than one of them gives."], "rates_per_second": {"about": "At 25, 100, 250 and 400 °C, for crossing one copy of that saddle from the site that its barrier counts from, by transition-state theory with no tunnelling or recrossing. Every method takes r²SCAN+rVV10's prefactors, which treat the adatom alone, on a held slab, as a quantum harmonic oscillator. The prefactors haven't been checked against measurements, and an error of 0.1 eV in a barrier changes a rate 49-fold at 25 °C and 5.6-fold at 400 °C.", "hopping, in the easiest direction": {"prefactor": "6.1e12, 6.0e12, 5.9e12, 5.9e12 (from vibrations of 4.0, 4.0 and 6.5 THz at the site, and 3.3 and 5.4 THz across the saddle)", "r²SCAN+rVV10": "1.8e-11, 9.5e-7, 2.3e-1, 2.2e2", "PBEsol": "3.0e-16, 1.4e-10, 4.3e-4, 1.7e0", "RPBE": "1.2e-13, 1.7e-8, 1.3e-2, 2.4e1", "fastest_over_slowest": "6.1e4, 6.6e3, 5.3e2, 1.3e2"}}, "routes_in_r²SCAN+rVV10": {"barrier for hopping, in the easiest direction": "Routes of this height span the whole plane. On the corrected potential one of them has 2 moves, of 3.1 and 3.1 Å, and advances by (-2.7, 4.7) Å."}, "sites_and_saddles_in_r²SCAN+rVV10": {"lowest site": {"place": "an hcp hollow (above an atom of the second layer)", "nearest_neighbours_A": "1 Ru at 2.34, 2 Ru at 2.35", "height_over_the_clean_slab's_outermost_atom_A": 1.31, "most_displaced_atom_of_the_slab": "Ru, by 0.21 Å", "adatom's_Bader_charge_e": 0.01, "adatom's_Hirshfeld_moment_muB": 0.0, "change_in_the_work_function_eV": -0.39, "atoms_around_the_adatom_A": "Ru 0.00 0.00 0.00; Ru -1.52 -0.88 -1.55; Ru 0.00 1.76 -1.55; Ru 1.52 -0.88 -1.55; Au 0.00 -3.13 -1.28; Au 2.71 1.56 -1.28; Au -2.71 1.56 -1.28; Ru 0.00 0.00 -3.67"}, "saddle of the hop": {"energy_over_the_lowest_site_eV": 1.392, "place": "0.4 Å from a bridge", "nearest_neighbours_A": "1 Ru at 2.32, 1 Au at 2.60", "height_over_the_clean_slab's_outermost_atom_A": 1.78, "most_displaced_atom_of_the_slab": "Au, by 0.11 Å", "adatom's_Bader_charge_e": 0.21, "adatom's_Hirshfeld_moment_muB": 2.51, "cell's_moment_muB": 6.15, "change_in_the_work_function_eV": -0.59, "adatom's_rough_share_of_the_motion_along_the_path": 0.95, "atoms_around_the_adatom_A": "Ru 0.00 0.00 0.00; Ru -0.49 0.80 -2.12; Au 0.93 -1.67 -1.77; Ru 2.19 0.75 -2.01; Ru -1.80 -1.56 -2.02; Ru 0.88 3.11 -2.07; Ru -3.19 0.77 -2.06; Au -1.82 3.10 -1.77"}, "other site 1": {"energy_over_the_lowest_site_eV": 0.442, "place": "an fcc hollow (above no atom of the second layer)", "nearest_neighbours_A": "3 Ru at 2.32", "height_over_the_clean_slab's_outermost_atom_A": 1.32, "most_displaced_atom_of_the_slab": "Ru, by 0.27 Å", "adatom's_Bader_charge_e": 0.01, "adatom's_Hirshfeld_moment_muB": 0.0, "change_in_the_work_function_eV": -0.34, "atoms_around_the_adatom_A": "Ru 0.00 0.00 0.00; Ru -1.55 0.89 -1.48; Ru 1.55 0.89 -1.48; Ru 0.00 -1.79 -1.48; Au 0.00 3.13 -1.27; Au -2.71 -1.57 -1.27; Au 2.71 -1.57 -1.27; Ru -1.34 -0.78 -3.69; Ru 1.34 -0.78 -3.69; Ru 0.00 1.55 -3.69"}}, "clean_surface": {"work_function_eV": {"r²SCAN+rVV10": 5.2, "PBEsol": 5.24, "RPBE": 4.93}, "top_layer's_d_band_centre_from_the_Fermi_level_eV": {"r²SCAN+rVV10": {"Au": -4.36, "Ru": -1.57}}, "largest_Hirshfeld_moment_of_an_atom_muB": {"r²SCAN+rVV10": 0.24, "PBEsol": 0.0, "RPBE": 0.0}}, "free_atom": {"moment_muB": {"r²SCAN+rVV10": 4.0, "PBEsol": 4.0, "RPBE": 4.0}}, "notes_on_the_results": {"doubts": ["The clean slab is magnetic in r²SCAN+rVV10 (up to 0.24 μB on an atom), but not in PBEsol and RPBE. That magnetism may be an error of the functional, which its values then carry."]}, "run_times": ["r²SCAN+rVV10 relaxation of a bulk metal in the DFT code (2 atoms): 12 s on 8 vCPUs (AMD EPYC).", "r²SCAN+rVV10 relaxation of a clean slab (64 atoms): 1,665 s on 16 vCPUs (AMD EPYC).", "search for sites and paths on the learned potential PET-MAD-S v1.6.0 (65 atoms): 156 s on 8 vCPUs (AMD EPYC).", "r²SCAN+rVV10 single points that steer the search in the DFT code, 6 runs (65 atoms): 170 to 427 s each on 16 vCPUs (AMD EPYC, Intel Xeon).", "search for sites and paths on the learned potential PET-OMAD-S v1.0.0, corrected to the DFT points so far, 3 runs (65 atoms): 103 to 513 s each on 8 vCPUs (AMD EPYC).", "r²SCAN+rVV10 points that settle a minimum, and its search for lower states, in the DFT code, 2 runs (65 atoms): 553 to 853 s each on 16 vCPUs (AMD EPYC).", "r²SCAN+rVV10 points that settle a saddle, and its search for lower states, in the DFT code (65 atoms): 1,290 s on 16 vCPUs (AMD EPYC).", "r²SCAN+rVV10 single point of a clean slab, with the search for lower states, in the DFT code (64 atoms): 3,186 s on 16 vCPUs (Intel Xeon).", "r²SCAN+rVV10 states of a free atom in the DFT code (1 atoms): 40 s on 8 vCPUs (AMD EPYC).", "r²SCAN+rVV10 single points for the adatom's vibrations in the DFT code, 2 runs (65 atoms): 267 to 627 s each on 16 vCPUs (AMD EPYC, Intel Xeon).", "PBEsol relaxation of a bulk metal in the DFT code (2 atoms): 8 s on 8 vCPUs (AMD EPYC).", "PBEsol relaxation of a clean slab, 2 runs (64 atoms): 29 to 307 s each on 16 vCPUs (AMD EPYC).", "PBEsol single point of a clean slab, with the search for lower states, in the DFT code (64 atoms): 246 s on 16 vCPUs (Intel Xeon).", "PBEsol states of a free atom in the DFT code (1 atoms): 14 s on 8 vCPUs (AMD EPYC).", "PBEsol points that settle a minimum, and its search for lower states, in the DFT code (65 atoms): 251 s on 16 vCPUs (AMD EPYC).", "PBEsol points that settle a saddle, and its search for lower states, in the DFT code (65 atoms): 1,306 s on 16 vCPUs (Intel Xeon).", "RPBE relaxation of a bulk metal in the DFT code (2 atoms): 8 s on 8 vCPUs (AMD EPYC).", "RPBE relaxation of a clean slab, 2 runs (64 atoms): 36 to 311 s each on 16 vCPUs (AMD EPYC).", "RPBE single point of a clean slab, with the search for lower states, in the DFT code (64 atoms): 214 s on 16 vCPUs (AMD EPYC).", "RPBE states of a free atom in the DFT code (1 atoms): 16 s on 8 vCPUs (AMD EPYC).", "RPBE points that settle a minimum, and its search for lower states, in the DFT code (65 atoms): 252 s on 16 vCPUs (AMD EPYC).", "RPBE points that settle a saddle, and its search for lower states, in the DFT code (65 atoms): 413 s on 16 vCPUs (AMD EPYC)."]}